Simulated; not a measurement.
{"formula": "Bi3In4S10", "space_group": "P-1", "property": "spontaneous polarisation and its reversal", "method": {"name": "the symmetry of the structure as r²SCAN relaxed it, within 0.03 Å", "program": "dft", "known_error": "A shallow polar well can be lost in this method, as that of SbSI, a real ferroelectric, was in our tests."}, "notes": ["The values leave out spin–orbit coupling.", "The remaining notes are on the crystal's structure and ground state.", "Without spin–orbit coupling, the gap in r²SCAN of a compound of Pb, Bi or Po can be far wider than the real one, as it is in PbTe and Bi₂Te₃.", "With spin–orbit coupling a gap in r²SCAN is usually too narrow, so it needn't be nearer the real one than the gap without."], "caution": "The crystal's structure or ground state is in some doubt; see the notes after the results.", "values": {"spontaneous_polarisation_μC_per_cm2": 0}, "structure": {"cell": {"a": 7.705, "b": 11.677, "c": 17.923, "alpha": 82.18, "beta": 89.96, "gamma": 89.96}, "sites": [["Bi", "2i", 0.0764, 0.247, 0.1163], ["Bi", "2i", 0.1242, 0.4443, 0.8117], ["Bi", "2i", 0.1271, 0.3099, 0.3659], ["Bi", "2i", 0.3276, 0.751, 0.8837], ["Bi", "2i", 0.3748, 0.5397, 0.1894], ["Bi", "2i", 0.3763, 0.6893, 0.6342], ["In", "2i", 0.1254, 0.0892, 0.7618], ["In", "2i", 0.125, 0.4026, 0.5798], ["In", "2i", 0.1248, 0.957, 0.4153], ["In", "2i", 0.1286, 0.8754, 0.0598], ["In", "2i", 0.3745, 0.0435, 0.5842], ["In", "2i", 0.375, 0.5993, 0.4199], ["In", "2i", 0.3759, 0.9161, 0.2372], ["In", "2i", 0.3786, 0.1277, 0.9457], ["S", "2i", 0.1198, 0.2622, 0.9715], ["S", "2i", 0.1198, 0.4789, 0.1022], ["S", "2i", 0.1225, 0.0453, 0.2725], ["S", "2i", 0.1244, 0.6678, 0.7405], ["S", "2i", 0.1252, 0.1859, 0.6188], ["S", "2i", 0.125, 0.6173, 0.5235], ["S", "2i", 0.1253, 0.8974, 0.5603], ["S", "2i", 0.1249, 0.9797, 0.9133], ["S", "2i", 0.1261, 0.7807, 0.1971], ["S", "2i", 0.1268, 0.543, 0.3305], ["S", "2i", 0.3686, 0.5193, 0.8976], ["S", "2i", 0.3702, 0.7327, 0.0278], ["S", "2i", 0.3723, 0.9556, 0.7275], ["S", "2i", 0.3753, 0.1028, 0.4391], ["S", "2i", 0.3747, 0.2196, 0.8069], ["S", "2i", 0.3753, 0.3836, 0.4767], ["S", "2i", 0.3765, 0.0178, 0.0863], ["S", "2i", 0.3756, 0.3215, 0.257], ["S", "2i", 0.3763, 0.4563, 0.67], ["S", "2i", 0.3756, 0.8163, 0.3804]], "relaxed_in": "r²SCAN", "starting_structure": "a calculated one from the Materials Project"}, "ground_state": {"method": "r²SCAN", "program": "dft", "energy_above_hull_meV_per_atom": 9, "magnetic_order": "none"}, "notes_on_the_results": {"notes": ["The polar starting structure relaxes into one that isn't polar, and so has nothing to reverse.", "The remaining notes are on the crystal's structure and ground state.", "The crystal's relaxation began in space group P1 with 68 atoms in the primitive cell, and ended within 0.03 Å of the higher symmetry of space group P-1.", "The ground state's band edges weren't searched for again with spin–orbit coupling, so its gap with that may be too wide."]}}